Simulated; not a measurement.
{"material": "amorphous Fe₆₂Co₂₈Zr₁₀", "nominal_atomic_percent": {"Co": 28.0, "Fe": 62.0, "Zr": 10.0}, "how_its_cells_were_made": "The learned potential PET-OMat-S 1.0 cooled 4 melts of about 100 atoms (starting temperature 1700 to 1800 K) at 14 to 40 K/ps, with its pressure corrected to DFT's, to 45% of their starting temperature, and then to 300 K in a few ps. VASP, in r²SCAN at one k-point, with collinear spin from a ferromagnetic start, then relaxed each glass's atoms and volume at 0 K. So fast a quench leaves more disorder than a real glass has, and the composition may really crystallise or unmix.", "cell": "Number 1 of 4. One cell's values scatter about the glass's.", "atoms_in_the_cell": {"Co": 28, "Fe": 62, "Zr": 10}, "structure": {"method": "A learned potential's quench, relaxed in r²SCAN by VASP.", "cubic_cell_side_angstrom": 10.84, "positions_angstrom": {"Co": [[4.64, 10.34, 3.97], [2.62, 5.79, 3.77], [0.88, 1.0, 3.24], [9.94, 10.23, 7.97], [5.74, 0.05, 1.85], [6.16, 5.57, 10.48], [5.94, 7.02, 6.51], [7.13, 0.86, 0.0], [9.59, 9.6, 10.54], [7.26, 5.48, 1.66], [7.89, 7.43, 2.59], [7.84, 7.47, 4.97], [2.32, 9.94, 3.64], [0.2, 1.81, 7.67], [9.76, 5.88, 1.94], [4.33, 4.14, 10.11], [1.3, 5.76, 1.82], [1.58, 10.82, 8.14], [3.22, 8.89, 8.89], [7.77, 5.86, 8.35], [1.15, 8.13, 4.94], [4.03, 3.7, 3.4], [7.36, 4.86, 6.19], [4.64, 2.65, 8.23], [5.78, 8.07, 0.67], [8.66, 5.3, 3.91], [5.89, 7.53, 9.03], [4.7, 1.65, 10.47]], "Fe": [[7.77, 8.16, 7.44], [2.59, 10.69, 10.45], [0.84, 8.61, 7.18], [4.16, 5.66, 5.67], [1.84, 6.24, 6.11], [7.48, 9.67, 9.4], [3.92, 6.45, 9.61], [5.91, 8.55, 3.02], [0.68, 0.02, 5.77], [1.97, 5.23, 10.3], [7.45, 3.06, 4.16], [2.44, 3.9, 5.32], [1.48, 6.74, 8.53], [7.18, 0.59, 4.86], [9.89, 7.9, 8.66], [7.6, 9.62, 1.16], [8.99, 2.23, 0.5], [1.54, 3.31, 3.0], [3.83, 0.42, 8.46], [5.18, 0.62, 6.33], [9.73, 0.21, 1.7], [5.44, 5.22, 7.98], [8.31, 9.64, 3.5], [1.67, 7.89, 2.61], [3.8, 7.83, 4.25], [2.5, 7.87, 0.2], [1.12, 9.98, 1.32], [9.68, 3.23, 2.7], [9.02, 3.78, 7.7], [0.75, 4.13, 7.19], [3.77, 9.2, 1.82], [7.55, 10.56, 7.07], [5.07, 10.01, 10.38], [2.54, 1.98, 6.89], [7.7, 1.26, 2.42], [0.25, 4.09, 0.74], [3.09, 4.62, 7.78], [9.3, 1.23, 6.35], [9.92, 8.46, 1.73], [5.37, 1.69, 3.66], [2.96, 1.42, 4.6], [5.45, 9.41, 7.82], [0.9, 9.1, 9.65], [0.59, 2.41, 5.14], [6.19, 9.16, 5.45], [0.34, 5.0, 4.31], [9.41, 3.6, 5.37], [10.32, 3.01, 9.56], [10.23, 5.43, 9.16], [10.02, 7.4, 3.9], [0.07, 0.62, 9.98], [7.24, 2.29, 6.79], [2.96, 3.74, 1.16], [8.68, 1.22, 8.84], [9.37, 9.29, 5.72], [6.17, 0.84, 8.67], [10.79, 9.71, 3.64], [3.73, 7.29, 7.34], [9.5, 1.01, 4.06], [8.75, 4.59, 0.14], [0.75, 1.81, 1.06], [0.2, 6.98, 0.07]], "Zr": [[4.98, 3.24, 5.85], [4.13, 6.17, 1.55], [7.02, 3.34, 9.38], [3.15, 9.76, 6.21], [3.3, 1.15, 1.88], [5.94, 3.23, 1.47], [2.18, 2.52, 9.58], [6.01, 5.74, 3.94], [8.23, 7.22, 10.61], [9.87, 6.3, 6.46]]}}, "density": {"method": "The volume that VASP's r²SCAN gave after the learned potential's quench.", "known_error": "Against 31 measured amorphous metals it was 3% high on average, and its root-mean-square error in a change was 9%.", "g_per_cm3": 7.85}}